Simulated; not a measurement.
{"formula": "Cs3As5O9", "space_group": "P31m", "property": "relaxed structure and formation energy", "method": {"name": "r²SCAN", "program": "dft", "known_error": "On oxides and halides in our tests, it missed measured formation enthalpies by 0.07 eV per atom and volumes by 1% on average. Its competing phases and elements may have used one too. Put on one zero, their energies agreed within 0.13 meV per atom in nine of ten, but about one magnetic run in fifty ended in another state."}, "notes": ["A learned potential took the relaxation's first steps, and DFT finished it. No distortion of lower symmetry was looked for, except any that an order of spins or orbitals brings, so the crystal may be unstable against one.", "The hull is built from a list of measured and predicted phases of these elements, in the same method. Most of those were relaxed by a learned potential and then loosely by DFT, which in a few left the potential's cell as it was.", "A label such as As1 counts that element's sites, in the structure's order.", "The formation energy is relative to bcc Cs, black As (not its usual form) and O₂ molecules.", "Our list of phases has no other structure of this formula, so none was compared.", "The gap in r²SCAN is typically 20 to 30% too narrow, by our tests."], "structure": {"cell": {"a": 8.586, "c": 6.039}, "sites": [["Cs", "3c", 0.3703, 0, 0], ["As", "2b", "1/3", "2/3", 0.473], ["As", "3c", 0.7385, 0, 0.5046], ["O", "3c", 0.6822, 0, 0.2386], ["O", "6d", 0.1839, 0.7123, 0.629]], "relaxed_in": "r²SCAN", "before_relaxation": {"source": "a measured one from the Crystallography Open Database", "space_group": "P31m", "cell": {"a": 8.455, "c": 6.026}, "sites": [["Cs", "3c", 0.3663, 0, 0], ["As", "2b", "1/3", "2/3", 0.4711], ["As", "3c", 0.7392, 0, 0.5033], ["O", "3c", 0.6872, 0, 0.2358], ["O", "6d", 0.1859, 0.7137, 0.6221]]}}, "values": {"formation_energy_eV_per_atom": -1.541, "energy_above_hull_meV_per_atom": 0, "cohesive_energy_eV_per_atom": 4.01, "band_gap_eV": 3.68, "gap_is_direct": false, "least_direct_gap_eV": 3.76, "density_g_per_cm3": 3.95, "volume_Å3_per_atom": 22.68, "magnetic_order": "none", "dimensions_of_bonding": 3, "is_polar": true, "nearest_neighbours_Å": {"As–O": 1.68, "Cs–O": 3.04}, "neighbours": {"Cs": "7 O at 3.04 to 3.39 Å and 2 As at 3.94 Å [6 more As at 4.12 to 4.19 Å]", "As1": "3 O at 1.79 Å and 3 Cs at 3.94 Å", "As2": "3 O (1 at 1.68 and 2 at 1.86 Å) [AsO₃ trigonal pyramid]", "O1": "1 As at 1.68 Å and 3 Cs (1 at 3.04 and 2 at 3.31 Å)", "O2": "2 As at 1.79 and 1.86 Å (124° apart) and 2 Cs at 3.12 and 3.39 Å"}, "lowest_mixture_of_other_formulas": [{"formula": "CsAsO2", "space_group": "Pbcm", "share_of_atoms": 0.706, "formation_energy_eV_per_atom": -1.622, "structure_is_by_analogy": true}, {"formula": "As2O3", "space_group": "P2_1/c", "share_of_atoms": 0.294, "formation_energy_eV_per_atom": -1.265, "structure_is_from": "the Materials Project"}], "energy_above_that_mixture_meV_per_atom": -24}, "measured": ["Measured at an unlisted temperature: a = 8.455 Å and c = 6.026 Å (Zeitschrift für Naturforschung B 58, 620, 2003; COD 7222742). The relaxed volume is 3.4% larger. In the measured cell, the relaxed fractional coordinates put every atom within 0.05 Å of its measured place.", "Measured: volume 21.95 Å³/atom (diffraction)."], "notes_on_the_results": {"notes": ["Through its 3 O, As1 shares corners with 3 As (As–O–As 124°). Through its 3 O, As2 shares corners with 2 As (As–O–As 124°). That count leaves out Cs.", "The relaxed crystal is itself among the listed phases, one from the Materials Project, and the Materials Project or the COD lists a sample in its space group.", "No moments survive from a start with parallel spins.", "The band gap is indirect, from Γ to A. The least direct gap lies at A."]}, "run_times": {"relaxation_and_ground_state": ["r²SCAN single point, 2 runs (17 atoms): 16 s (96 k-points) and 29 s (36 k-points, spin-polarised) on 4 vCPUs (AMD EPYC).", "r²SCAN relaxation (17 atoms, 36 k-points, 6 steps): 21 s on 4 vCPUs (AMD EPYC).", "r²SCAN single point with band energies (17 atoms, 36 k-points, bands at 44 k-points): 10 s on 16 vCPUs (AMD EPYC).", "r²SCAN single point with band energies, 2 runs (17 atoms, 36 k-points): 14 s (bands at 13 k-points) and 19 s (bands at 11 k-points) on 4 vCPUs (AMD EPYC).", "Together these used 9.3 vCPU-minutes."]}}